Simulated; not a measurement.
{"formula": "Cs3Co(NO2)6", "space_group": "Fm-3", "property": "Bader charges", "method": {"name": "r²SCAN+U (U = 2.3 eV on Co), with Bader's analysis of the density", "program": "our DFT code", "known_error": "In our tests on over 100 crystals, our DFT code's and VASP's mean charges of an element differed by 0.01 e in the median, and by about 0.3 e at most, in perchlorates, where our DFT code's match a calculation with all the electrons."}, "notes": ["A Bader charge is not an oxidation state: in a salt it's usually smaller, and in an alloy it also counts how the atoms share the space.", "Our own script averages the atoms' charges, and gives any maximum of the density on a bond between two like atoms of a non-metal or metalloid to those atoms.", "The remaining notes are on the crystal's structure and ground state.", "In a compound of low-spin Fe, Co or Ni without moments, the gap in r²SCAN+U can be too wide as well as too narrow."], "structure": {"cell": {"a": 11.222}, "sites": [["Cs", "4a", 0, 0, 0], ["Cs", "8c", 0.25, 0.25, 0.25], ["Co", "4b", 0.5, 0.5, 0.5], ["N", "24e", 0.3262, 0, 0], ["O", "48h", 0, 0.0953, 0.2712]], "relaxed_in": "r²SCAN+U (U = 2.3 eV on Co)", "starting_structure": "a calculated one from the Materials Cloud three-dimensional crystals database, as copied in the data set Massive Atomic Diversity"}, "values": {"mean_charges_e": {"Cs": 0.93, "Co": 1.24, "N": 0.48, "O": -0.57}, "mean_basin_volumes_Å3": {"Cs": 35.7, "Co": 7.9, "N": 6.9, "O": 16.4}}, "ground_state": {"method": "r²SCAN+U", "program": "our DFT code", "energy_above_hull_meV_per_atom": 93, "magnetic_order": "none"}, "run_times": {"this_property": ["Our DFT code, r²SCAN+U single point with Bader charges (22 atoms, 5×5×5 k-mesh): 26 s on 4 vCPUs (Intel Xeon)."]}}